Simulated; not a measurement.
{"formula": "NiV11O18", "space_group": "P1", "property": "Bader charges", "method": {"name": "r²SCAN+U (U = 2.4 eV on Ni and 1 eV on V), with Bader's analysis of the density", "program": "our DFT code", "known_error": "In our tests on over 100 crystals, our DFT code's and VASP's mean charges of an element differed by 0.01 e in the median, and by about 0.3 e at most, in perchlorates, where our DFT code's match a calculation with all the electrons."}, "notes": ["A Bader charge is not an oxidation state: in a salt it's usually smaller, and in an alloy it also counts how the atoms share the space.", "Our own script averages the atoms' charges, and gives any maximum of the density on a bond between two like atoms of a non-metal or metalloid to those atoms.", "Electrons between the atoms, as in an electride, count as an atom's unless the density has a maximum there.", "The remaining notes are on the crystal's structure and ground state.", "r²SCAN+U can choose the wrong magnetic order, or give one to a crystal that really has none."], "caution": "The crystal's structure or ground state is in some doubt; see the notes after the results.", "values": {"mean_charges_e": {"Ni": 1.31, "V": 1.97, "O": -1.28}, "mean_basin_volumes_Å3": {"Ni": 8.8, "V": 7.8, "O": 11.6}}, "structure": {"cell": {"a": 5.457, "b": 7.411, "c": 8.701, "alpha": 113.05, "beta": 105.45, "gamma": 96.49}, "sites": [["Ni", "1a", 0.0083, -0.0025, -0.0008], ["V", "1a", 0.2623, 0.3632, 0.3283], ["V", "1a", 0.2654, 0.8672, 0.3309], ["V", "1a", 0.3354, 0.3331, 0.6662], ["V", "1a", 0.3383, 0.8335, 0.6662], ["V", "1a", 0.6031, 0.7034, -0.0008], ["V", "1a", 0.6037, 0.1933, 0.9966], ["V", "1a", 0.6659, 0.6621, 0.3297], ["V", "1a", 0.6652, 0.1638, 0.3324], ["V", "1a", 0.9332, 0.5351, 0.6672], ["V", "1a", 0.9343, 0.031, 0.6673], ["V", "1a", 1.0009, 0.4985, 0.9974], ["O", "1a", 0.0015, 0.3095, 0.1035], ["O", "1a", 0.031, 0.3288, 0.764], ["O", "1a", 0.0265, 0.329, 0.4626], ["O", "1a", 0.2343, 0.0313, 0.5621], ["O", "1a", 0.2425, 0.0379, 0.866], ["O", "1a", 0.268, 0.0646, 0.2384], ["O", "1a", 0.3416, 0.641, 0.7687], ["O", "1a", 0.3617, 0.6622, 0.1246], ["O", "1a", 0.3656, 0.6604, 0.4318], ["O", "1a", 0.5628, 0.3663, 0.535], ["O", "1a", 0.5692, 0.3661, 0.2256], ["O", "1a", 0.596, 0.3961, 0.8957], ["O", "1a", 0.6722, 0.9653, 0.4355], ["O", "1a", 0.687, 0.9952, 0.1043], ["O", "1a", 0.6958, 0.9999, 0.7906], ["O", "1a", 0.8983, 0.6937, 0.8935], ["O", "1a", 0.9023, 0.7024, 0.2049], ["O", "1a", 0.9289, 0.7244, 0.5622]], "relaxed_in": "r²SCAN+U (U = 2.4 eV on Ni and 1 eV on V)", "starting_structure": "a calculated one from the Materials Project"}, "ground_state": {"method": "r²SCAN+U", "program": "our DFT code", "energy_above_hull_meV_per_atom": 15, "magnetic_order": "ferrimagnetic", "kind_of_order_is_decided_in_this_method": false}, "notes_on_the_results": {"notes": ["The remaining notes are on the crystal's structure and ground state.", "The lowest calculated mixture of competing phases rests on the fitted energy of Ni, with which that metal's compounds are usually off by 0.1 eV for each of its atoms, and seldom by over 0.3. Alloys and other metal-rich compounds of Ni are left out in r²SCAN+U, and one of them might lower the mixture.", "The magnetic order is undecided, since the lowest states are too close to rank with confidence.", "The gap depends on the order: in r²SCAN+U and on the same k-points, another state, with opposed spins and no net moment, has a gap of 0.26 eV.", "The crystal comes out as a metal with its U, which suits insulators: a U favours moments, and an order of charges or orbitals that would open a gap can be missed."]}, "run_times": {"this_property": ["Our DFT code, r²SCAN+U single point with Bader charges (30 atoms, 324 k-points, spin-polarised): 6.8 min on 16 vCPUs (AMD EPYC)."]}}